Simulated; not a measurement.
{"formula": "AuInSe2", "space_group": "P4_2/m", "property": "Bader charges", "method": {"name": "r²SCAN+rVV10, with Bader's analysis of the density", "program": "our DFT code", "known_error": "In our tests on over 100 crystals, our DFT code's and VASP's mean charges of an element differed by 0.01 e in the median, and by about 0.3 e at most, in perchlorates, where our DFT code's match a calculation with all the electrons."}, "notes": ["A Bader charge is not an oxidation state: in a salt it's usually smaller, and in an alloy it also counts how the atoms share the space.", "Our own script averages the atoms' charges, and gives any maximum of the density on a bond between two like atoms of a non-metal or metalloid to those atoms.", "The values leave out spin–orbit coupling.", "The remaining notes are on the crystal's structure and ground state.", "The gap in r²SCAN+rVV10 is typically 20 to 30% too narrow, by our tests."], "caution": "The crystal's structure or ground state is in some doubt; see the notes after the results.", "values": {"mean_charges_e": {"Au": -0.09, "In": 1.15, "Se": -0.53}, "mean_basin_volumes_Å3": {"Au": 32.1, "In": 19.1, "Se": 34.3}}, "structure": {"cell": {"a": 5.904, "c": 6.926}, "sites": [["Au", "2c", 0, 0.5, 0], ["In", "2e", 0, 0, 0.25], ["Se", "4j", 0.2753, 0.1963, 0]], "relaxed_in": "r²SCAN+rVV10", "starting_structure": "a calculated one from the Open Quantum Materials Database"}, "ground_state": {"method": "r²SCAN+rVV10", "program": "our DFT code", "energy_above_hull_meV_per_atom": 64, "magnetic_order": "none"}, "notes_on_the_results": {"notes": ["The remaining notes are on the crystal's structure and ground state.", "Another structure of this formula, one from OQMD in space group I-42m, lies 49 meV per atom below the crystal."]}, "run_times": {"this_property": ["Our DFT code, r²SCAN+rVV10 single point with Bader charges (8 atoms, 150 k-points): 20 s on 4 vCPUs (AMD EPYC)."]}}